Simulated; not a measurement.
{"property": "capture of carriers at a defect's level", "host": "3C-SiC", "formula": "SiC", "space_group": "F-43m", "defect": "Fe on a site of Si", "symbol": "Fe_Si", "level": "(+1/0)", "series": ["Capture at the levels of Fe_Si in 3C-SiC", "Capture at the (+1/0) level of Fe_Si in 3C-SiC, alone and with a neighbouring defect", "Capture at the (+1/0) level of defects on a site of Si in 3C-SiC", "Capture at the (+1/0) level of Fe on a group-IV site, in several hosts"], "method": "Every value is calculated by DFT, and not measured, in our plane-wave PAW DFT code. Each is under its method's name: the screened hybrid HSE06; DD-r²SCAN, which is r²SCAN with a share of 1/ε∞ = 0.153 of unscreened exact exchange; the middle-range hybrid HISS; or plain r²SCAN, whose gap is too narrow. The cell has 216 sites, on r²SCAN's lattice, with a shifted 2×2×2 k-mesh and smooth cutoffs centred on 390 eV (HSE06 and HISS) and 510 eV (DD-r²SCAN and r²SCAN). Each charge's start came from a search of many sites, shapes and spins in r²SCAN and HSE06. HSE06 relaxed those starts. To find two states that a downhill path joins, one charge's structure is then given the other charge and relaxed. Each method relaxed both states at those spins, and followed each along the line through the minima, with closed shells kept unpolarised. Lower electronic states were searched for at both minima's structures, and not at the other points. The points take a looser SCF tolerance than the default, which moved a test's energy by under 0.2 meV. Where the carrier leaves its orbital on the defect, the difference of the two curves is extended as a straight line. Levels have Kumagai and Oba's correction (Phys. Rev. B 89, 195205), and count from that method's own band edges. The ions beyond the cell are added, as a second vibration that a point charge displaces, to the relaxation energies, Huang–Rhys factors, light, barriers and cross-sections. Cross-sections follow Alkauskas, Yan and Van de Walle (Phys. Rev. B 90, 075202), on each method's anharmonic curves. All take HSE06's electron–phonon coupling with the bands within 26 meV of the edge, uncorrected for the cell's charge, and a point charge's Sommerfeld factor at HSE06's harmonic mean mass. That analysis is by our own code. There is no spin–orbit coupling, dispersion term, vibrational entropy or narrowing of the gap by vibrations.", "lab_check": {"result": "This kind missed most of the marks that were set before it was compared with measurements. Only its levels passed. The figures are HSE06's, mostly for Si, Ge and GaN, and no gate oxide or silicon nitride was checked.", "levels": "Passed in HSE06 and DD-r²SCAN, and missed in the other two. 55 of 57 were found, and missed by 0.13 eV on average (10% of the gap), and by up to 0.67. DD-r²SCAN's missed by 0.13, HISS's by 0.18 and r²SCAN's by 0.28. Differences within a host missed by 0.14 eV, which is 90% of their mean size, though those over 0.2 eV had the right sign in 93% of pairs. The only three in oxides (Ga₂O₃ and ZnO) were all about 0.4 eV too shallow (34 to 71% of their depth). HSE06's gaps of GaN and AlN are 8% too narrow, and the other hybrids' 5 to 16% too wide. Oxides' gaps may be further off.", "relaxation_energies": "Missed. 20 were too large by 0.17 eV on average (53% of the measured mean), as an offset and not a factor, and the other hybrids' were larger still. In GaN about 0.07 eV of that comes from how the measured ones are defined. Changes within a host were good to 28%, and those over 0.1 eV had the right sign in 96% of pairs. Ten phonon energies were 37% too low, largely as they leave out the ions beyond the cell.", "light": "Missed. All 16 energies were too low, by 0.45 eV on average (17%; DD-r²SCAN's missed by 12% and HISS's by 11%) and by up to 1.3 in ZnO, though changes over 0.2 eV within a host all had the right sign. Ten widths in GaN were within 11% on average, but their order was unreliable.", "cross_sections": "Missed badly. 30 of 44 got a value. The 16 that release under three times their relaxation energy were off by a median factor of 10, and by up to 10⁵. The other 14 were off by a median factor of about 6,000, and by up to 10¹⁰ or more, nearly all too low, as were all 7 at attractive centres.", "barriers": "Missed. The cross-sections' own had a value for only 11, which missed by 0.02 eV on average, or as much as their size. Of the 16 classical barriers on the curves, 8 were under 0.1 eV, and the rest were 0.12 to 2.3 eV. So a high barrier or a small cross-section here doesn't show that the real capture is slow."}, "known_error": "A random sample, of 69 levels of 25 defects, was repeated in HSE06 in a cell about twice as large, at one k-point. In gaps over 2 eV the levels moved by 0.3% of the gap on average, the relaxation energies by 1.5% of their mean and the barriers by 5% of theirs. In narrower gaps those were 1.3%, 7% and 27%, the last mostly in a few cases. Cross-sections typically moved under twofold, but at worst by over 10⁵ (in Ge). By the later, fuller set of those repeats, about one in nine distances between the minima, and one in seven Huang–Rhys factors, moved by 10% or more. Searching 26 crossings in all coordinates changed their barriers by about 20% of their mean, and lowered 5 by over 0.1 eV. In a small cell, VASP's HSE06 repeated 172 sums of the two relaxation energies to 0.3% of their mean in the wider gaps, and to 0.5% in the narrower. In one more it ended in another electronic state, and was 55% higher. A barrier that rests on an extended curve is rough. Searching 47 defects again, with three times the random moves, found a state that was over 0.1 eV lower at 5 of their 154 stable charges (3%), all in oxides.", "definitions": "Q is the mass-weighted distance along the straight line from the higher charge's minimum (x = 0) to the lower's (x = 1). A charge's relaxation energy is its energy at the other's structure above its own minimum. Its phonon energy is from the cell's curvature along Q about that minimum, and its Huang–Rhys factor counts the phonons in its relaxation. A barrier on the curves is the least classical energy at which the two states meet, with the carrier at its band's edge. Tunnelling or a crossing off the line can make a real activation energy far lower, and a repulsive centre's field adds to it. Marcus's is (released − λ)²/4λ, for the mean relaxation energy λ, where the two are within twofold. A capture is inverted if it releases more than the final charge's relaxation energy. Light's energies are vertical ones, between the level and that band's edge. They're given where they lie in the gap and both charges keep the carrier on the defect, and don't show that it glows. A width is at half height, for a Gaussian. It takes one vibration along the line for all those in the cell, and so is narrower than they would give wherever soft and stiff ones both take part. A cross-section is for direct capture by many phonons alone, into one final structure, and is the coefficient over √(3kT/m), with the density-of-states mass. It leaves out capture through excited or hydrogen-like states, other vibrations, Auger capture and light, so a real one can be far larger. The carrier is taken to be in its band, though many oxides trap holes by themselves. A host's atom between the sites, with an empty site beside it, has sometimes just swung aside by about 1 Å, with its bonds whole. A small v is a vacancy.", "notes_with_values_in_HSE06_unless_they_name_another_method": ["Some of these results are doubtful; see the notes after them."], "band_gap_eV": {"HSE06": 2.23, "DD-r²SCAN": 2.6, "HISS": 2.75, "r²SCAN": 1.72}, "level_above_valence_band_eV": {"HSE06": 0.55, "DD-r²SCAN": 0.69, "HISS": 0.62, "r²SCAN": 0.5}, "distance_between_the_minima_u½Å": {"HSE06": 0.73, "DD-r²SCAN": 0.72, "HISS": 0.76, "r²SCAN": 0.73}, "longest_move_of_an_atom_Å": {"HSE06": 0.05, "DD-r²SCAN": 0.05, "HISS": 0.06, "r²SCAN": 0.06}, "part_of_each_relaxation_energy_from_ions_beyond_the_cell_eV": 0.08, "states": [{"charge": 1, "net_spin_μB": 3, "structure_in_HSE06": "One Fe lies on a 4-fold site of Si, with 4 C at 1.94 to 1.95 Å.", "relaxation_energy_eV": {"HSE06": 0.27, "DD-r²SCAN": 0.27, "HISS": 0.3, "r²SCAN": 0.26}, "phonon_energy_meV": {"HSE06": 55, "DD-r²SCAN": 56, "HISS": 57, "r²SCAN": 54}, "Huang_Rhys_factor": {"HSE06": 4.2, "DD-r²SCAN": 4.1, "HISS": 4.6, "r²SCAN": 4.0}}, {"charge": 0, "net_spin_μB": 4, "structure_in_HSE06": "One Fe lies on a 4-fold site of Si, with 4 C at 1.98 to 1.99 Å.", "relaxation_energy_eV": {"HSE06": 0.3, "DD-r²SCAN": 0.31, "HISS": 0.34, "r²SCAN": 0.3}, "phonon_energy_meV": {"HSE06": 60, "DD-r²SCAN": 62, "HISS": 62, "r²SCAN": 59}, "Huang_Rhys_factor": {"HSE06": 4.3, "DD-r²SCAN": 4.3, "HISS": 4.8, "r²SCAN": 4.4}}], "electron_capture": {"reaction": "Fe_Si(+1) + e⁻ → Fe_Si(0)", "centre": "attractive", "energy_released_eV": {"HSE06": 1.67, "DD-r²SCAN": 1.91, "HISS": 2.13, "r²SCAN": 1.22}, "barrier_rests_on_an_extended_curve_in": "HSE06, DD-r²SCAN, HISS and r²SCAN", "Marcus's_barrier_eV": {"HSE06": 1.67, "DD-r²SCAN": 2.27, "HISS": "over 2.5", "r²SCAN": 0.78}, "emitted_light_eV": {"HSE06": 1.37, "DD-r²SCAN": 1.61, "HISS": 1.79, "r²SCAN": 0.91}, "its_width_at_0_K_eV": {"HSE06": 0.36, "DD-r²SCAN": 0.36, "HISS": 0.38, "r²SCAN": 0.36}, "absorbed_light_that_frees_the_carrier_eV": {"HSE06": 1.94, "DD-r²SCAN": 2.19, "HISS": 2.43, "r²SCAN": 1.48}, "doubts_on_the_cross_section": "In HSE06 the capture releases over three times its relaxation energy, where one vibration gives far too little, and other routes usually take over. The coupling is that of one of several orbitals of nearly the same energy, so the carrier's own may differ. An attractive centre often captures much faster through its hydrogen-like states.", "direct_multiphonon_cross_section_at_300_K_cm²": {"HSE06": 3.4e-22, "DD-r²SCAN": 4.5e-24, "HISS": "under 1e-24", "r²SCAN": 1.5e-18}, "in_HSE06": {"coupling_eV_per_u½Å": 0.021, "coupling_taken_at": "Fe_Si(0)", "Sommerfeld_factor_at_300_K": 8.8, "coefficient_at_300_K_cm³_per_s": 7e-15, "cross_section_cm²": {"150 K": 2.9e-22, "450 K": 8.4e-22}, "its_activation_energy_near_300_K_eV": 0.04}}, "hole_capture": {"reaction": "Fe_Si(0) + h⁺ → Fe_Si(+1)", "centre": "neutral", "energy_released_eV": {"HSE06": 0.55, "DD-r²SCAN": 0.69, "HISS": 0.62, "r²SCAN": 0.5}, "barrier_rests_on_an_extended_curve_in": "HSE06, DD-r²SCAN, HISS and r²SCAN", "barrier_on_the_curves_eV": {"HSE06": 0.08, "r²SCAN": 0.08}, "Marcus's_barrier_eV": {"HSE06": 0.06, "DD-r²SCAN": 0.14, "HISS": 0.07, "r²SCAN": 0.04}, "emitted_light_eV": {"HSE06": 0.28, "DD-r²SCAN": 0.42, "HISS": 0.32, "r²SCAN": 0.25}, "its_width_at_0_K_eV": {"DD-r²SCAN": 0.32}, "absorbed_light_that_frees_the_carrier_eV": {"HSE06": 0.86, "DD-r²SCAN": 1.0, "HISS": 0.96, "r²SCAN": 0.81}, "doubts_on_the_cross_section": "The coupling is that of one of several orbitals of nearly the same energy, so the carrier's own may differ.", "direct_multiphonon_cross_section_at_300_K_cm²": {"HSE06": 1.6e-15, "DD-r²SCAN": 3.8e-16, "HISS": 1.3e-15, "r²SCAN": 2e-15}, "its_range_among_the_hybrids_in_decades": 0.6, "in_HSE06": {"coupling_eV_per_u½Å": 0.038, "coupling_taken_at": "Fe_Si(+1)", "Sommerfeld_factor_at_300_K": 1.0, "coefficient_at_300_K_cm³_per_s": 1.4e-08, "cross_section_cm²": {"150 K": 2e-15, "450 K": 1.5e-15}, "its_activation_energy_near_300_K_eV": 0.0}}, "agreement_between_methods": {"the_level_lies": {"in the gap's lower half": "HSE06, DD-r²SCAN, HISS and r²SCAN"}, "the_lower_barrier_on_the_curves_is": {"the hole's": "HSE06, DD-r²SCAN, HISS and r²SCAN"}, "the_electron's_capture_is": {"inverted": "HSE06, DD-r²SCAN, HISS and r²SCAN"}, "the_hole's_capture_is": {"inverted": "HSE06, DD-r²SCAN, HISS and r²SCAN"}, "range_of_λ_among_the_hybrids_as_percent_of_its_mean": 10}, "atoms_in_HSE06": {"orbital_that_takes_the_carrier": "By Löwdin's projections at x = 0.5 and one k-point, which can make like atoms differ, it has 27% on C4 (mostly p), 24% on C2 (mostly p) and 14% on Fe1 (mostly d), and 7% on the half of the atoms that is furthest from the defect.", "bonds_and_near_distances_that_change_most_Å_from_+1_to_0": ["C4–Si3 1.914 → 1.856", "Si2–C2 1.914 → 1.856", "C3–Fe1 1.946 → 1.988", "C2–Si1 1.916 → 1.880", "C4–Si4 1.914 → 1.880", "C1–Fe1 1.941 → 1.976"], "columns": "atom | place at x = 0, in Å from the defect's middle | move to x = 1, in Å | moments at x = 0 and 1, in μB | Bader charges likewise", "nearest_atoms": ["Fe1 | 0.00 0.00 0.00 | -0.01 0.01 0.02 | 3.10 3.50 | 1.17 1.23", "C1 | 1.13 -1.12 -1.12 | -0.01 0.00 -0.03 | 0.14 0.11 | -2.50 -2.55", "C2 | -1.15 -1.07 1.15 | -0.03 -0.04 0.00 | -0.09 0.11 | -2.27 -2.55", "C3 | -1.15 1.15 -1.07 | -0.01 0.01 -0.05 | -0.09 -0.15 | -2.27 -2.29", "C4 | 1.08 1.15 1.15 | 0.04 0.04 0.00 | -0.10 0.11 | -2.26 -2.55", "Si1 | 0.01 -2.17 2.20 | -0.04 0.01 -0.01 | 0.00 0.02 | 2.84 2.85", "Si2 | -2.20 -2.17 -0.01 | 0.00 0.00 0.03 | 0.00 0.03 | 2.84 2.86", "Si3 | 2.18 2.20 -0.01 | 0.00 0.00 0.03 | 0.00 0.03 | 2.84 2.86", "Si4 | 2.18 -0.01 2.20 | -0.01 0.04 -0.01 | 0.00 0.02 | 2.84 2.85"]}, "curves_in_HSE06": {"columns": "x | Q in u½Å | the cell's energy in eV above its own minimum, of Fe_Si(+1) | of Fe_Si(0). Brackets mark a point that the curve leaves out, as one charge's electrons are changing their state there or before it, and a dash one that wasn't obtained.", "points": ["-3.61 | -2.64 | 2.596 | –", "-2.65 | -1.94 | 1.399 | –", "-1.74 | -1.27 | 0.603 | –", "-0.85 | -0.62 | 0.143 | (0.628)", "0.00 | 0.00 | 0.000 | 0.221", "0.25 | 0.18 | 0.012 | 0.126", "0.50 | 0.37 | 0.048 | 0.056", "0.75 | 0.55 | 0.108 | 0.014", "1.00 | 0.73 | 0.192 | 0.000", "1.79 | 1.31 | (0.511) | 0.148", "2.57 | 1.88 | – | 0.613", "3.35 | 2.45 | – | 1.411", "4.14 | 3.03 | – | 2.612"]}, "host_crystal": {"primitive_cell_Å": ["2.1783 -2.1783 0.0000", "-2.1783 0.0000 -2.1783", "2.1783 2.1783 0.0000"], "supercell_matrix": [[-3, 0, 3], [-3, 0, -3], [-3, -6, -3]], "nearest_image_Å": 13.1, "means_over_directions_in_r²SCAN": {"optical_permittivity": 6.55, "static_permittivity": 9.86, "mean_longitudinal_optical_phonon_meV": 121}, "masses_of_one_band_and_valley_in_HSE06": {"electron": {"density_of_states": 0.32, "harmonic_mean": 0.28}, "hole": {"density_of_states": 1.7, "harmonic_mean": 0.46}}}, "notes_on_the_results": {"notes_with_values_in_HSE06_unless_they_name_another_method": ["At its own structure Fe_Si(+1) has a lower electronic state than the one whose values are given: by 0.05 eV in r²SCAN (net spin 1 μB).", "At the other charge's structure Fe_Si(0) has a lower electronic state than the one whose values are given: by 0.13 eV in r²SCAN (net spin 0 μB).", "One carrier changes the net spin by only 1 μB, so no single capture joins the two charges' lowest states."]}, "run_times": ["HSE06 relaxation and search for lower electronic states in our DFT code, 3 runs (216 atoms): 68 to 90 s each on one H100.", "HSE06 in our DFT code: both charges' relaxations, the points of both curves, and the searches for lower electronic states (216 atoms): 761 s on one H100.", "HSE06 relaxation of the perfect supercell, and band edges in the primitive cell, in our DFT code (216 atoms): 14 s on one H200.", "HSE06 electron–phonon couplings with the band edges in our DFT code (216 atoms): 222 s on one H100.", "DD-r²SCAN in our DFT code: both charges' relaxations, the points of both curves, and the searches for lower electronic states (216 atoms): 1,089 s on one H100.", "DD-r²SCAN relaxation of the perfect supercell, and band edges in the primitive cell, in our DFT code (216 atoms): 21 s on one H100.", "HISS in our DFT code: both charges' relaxations, the points of both curves, and the searches for lower electronic states (216 atoms): 987 s on one H100.", "HISS relaxation of the perfect supercell, and band edges in the primitive cell, in our DFT code (216 atoms): 27 s on one H200.", "r²SCAN in our DFT code: both charges' relaxations, the points of both curves, and the searches for lower electronic states (216 atoms): 4,869 s on 32 vCPUs (AMD EPYC 9755).", "r²SCAN relaxation of the perfect supercell, and band edges in the primitive cell, in our DFT code (216 atoms): 54 s on 32 vCPUs (AMD EPYC 9755)."]}